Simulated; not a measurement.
{"formula": "Hf2Co2Zn3", "space_group": "C2/m", "property": "magnetic ground state among collinear orders", "method": {"name": "r²SCAN", "program": "dft", "known_error": "On metals of V to Ni other than oxides and halides in our tests, it told rightly whether a magnet has a net moment or is an antiferromagnet in 82 of 96, made strong magnets' net moments 14% too large on average, and gave moments to 13 of 22 that have no magnetic order. Its competing phases and elements may have used any of our builds. Put on one zero, their energies agreed within 0.13 meV per atom in nine of ten, but about one magnetic run in fifty ended in another state."}, "notes": ["The moments are spins alone, and a site's is that within a sphere whose radius is about 0.4 of its atom's shortest bond.", "The values with spin–orbit coupling rest on a further run, with no atom moved and the spins started along c. All the others leave it out.", "r²SCAN puts the magnetic metals Cr, Fe and Co too low in energy beside many of their compounds, so one that has been made can seem unstable, most of all where that element is among its competing phases.", "Plain r²SCAN's moments in the antiferromagnetic metals that we tested were about right where the measured ones are large, but 1 to 2 μB too high where those are about 2 μB or less. Plain r²SCAN also gives moments, small or large, to many metals that have no magnetic order."], "caution": "Some of these results are doubtful; see the notes after them.", "values": {"magnetic_order": "antiferromagnetic", "kind_of_order_is_decided_in_this_method": true, "net_moment_μB_per_formula_unit": 0.0, "site_moments_μB": {"Co": [1.02, -1.02]}, "with_spin_orbit": {"sizes_of_spin_moments_μB": {"Co": 1.02}}, "without_it_on_the_same_k_points": {"sizes_of_spin_moments_μB": {"Co": 1.02}}, "list_of_orders": [{"order": "the ground state's order (spins opposed in none of the Co–Co pairs at 2.19 Å, none at 4.01 Å, all at 4.24 Å and none at 4.80 Å)", "energy_meV_per_magnetic_atom": -16.7}, {"order": "spins opposed in none of the Co–Co pairs at 2.19 Å, all at 4.01 Å, half at 4.24 Å and none at 4.80 Å", "energy_meV_per_magnetic_atom": -11.5}, {"order": "parallel spins", "energy_meV_per_magnetic_atom": 0}, {"order": "spins opposed in none of the Co–Co pairs at 2.19 Å, all at 4.01 Å, half at 4.24 Å and all at 4.80 Å", "energy_meV_per_magnetic_atom": 1.1}, {"order": "spins opposed in all of the Co–Co pairs at 2.19 Å, none at 4.01 Å, none at 4.24 Å and none at 4.80 Å (0.5 μB on Co)", "energy_meV_per_magnetic_atom": 105}]}, "structure": {"cell": {"a": 9.038, "b": 4.011, "c": 5.988, "beta": 103.36}, "sites": [["Hf", "4i", 0.3764, 0, 0.6434], ["Co", "4i", 0.0926, 0, 0.655], ["Zn", "2a", 0, 0, 0], ["Zn", "4i", 0.2965, 0, 0.1227]], "relaxed_in": "r²SCAN", "starting_structure": "a calculated one from the Alexandria database"}, "ground_state": {"method": "r²SCAN", "program": "dft", "energy_above_hull_meV_per_atom": 66}, "notes_on_the_results": {"notes": ["By their coarse meshes of k-points, the list's energies can be several meV off.", "Spins are parallel out to 4.01 Å, and opposed in all of the Co–Co pairs at 4.24 Å and in none at 4.57 Å. The spins form alternating (010) layers, 2.0 Å apart.", "This is the lowest state found from 18 collinear starts. The list's distances and energies, per Co, are from rougher runs with fewer k-points, on the structure relaxed from parallel spins. With the full k-points, and relaxed only where that promised a gain, this state lies 16.7 meV per Co below parallel spins. Relaxing this order promised next to no gain, so its structure is the one to which the parallel start relaxed. The list leaves out further states, from +2.0 up."]}}